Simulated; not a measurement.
{"formula": "La5AuSe8", "space_group": "I-4", "property": "spin–orbit splittings at the band edges", "method": {"name": "r²SCAN with spin–orbit coupling", "program": "dft", "known_error": "In our tests on 11 semiconductors with no atom heavier than tellurium, r²SCAN's split-off energies were typically 5% under the measured ones (in Carrier and Wei, arXiv:cond-mat/0403409), while its gaps are usually too narrow, and its spin splittings have had only one test against measurement (Sakano et al., arXiv:1205.3005)."}, "notes": ["The bands, and so the gap, were made self-consistent with spin–orbit coupling, with no atom moved.", "Coordinates of k are in the reciprocal axes of the conventional cell."], "caution": "The crystal's structure or ground state is in some doubt; see the notes after the results.", "values": {"r²SCAN_gap_without_the_coupling_eV": 1.06, "r²SCAN_gap_with_the_coupling_eV": 1.01, "valence_top_at": "zone-boundary point k = (0.5, 0.5, 0)", "conduction_bottom_at": "near k = (0, 0, 0.5)", "valence_spin_splitting_meV": 0, "valence_spin_splitting_coefficient_α_eV_Å": 0.05, "conduction_spin_splitting_meV": 0}, "structure": {"cell": {"a": 8.951, "c": 9.176}, "sites": [["La", "2a", 0, 0, 0], ["La", "8g", 0.1308, 0.251, 0.6148], ["Au", "2c", 0, 0.5, 0.25], ["Se", "8g", 0.0632, 0.1876, 0.2927], ["Se", "8g", 0.0802, 0.3169, 0.9303]], "relaxed_in": "r²SCAN+rVV10", "starting_structure": "a calculated one from the Alexandria database"}, "ground_state": {"method": "r²SCAN+rVV10", "program": "dft", "energy_above_hull_meV_per_atom": 87, "magnetic_order": "none"}, "notes_on_the_results": {"notes": ["Without the coupling, neither edge is a threefold level that lies clear of the other bands, so no split-off energy is given.", "Spins at the valence edge: the band's two branches lie within 1 meV of each other. Near the zone-boundary point k = (0.5, 0.5, 0) they part by 2αk, with a linear coefficient α of 0.05 eV Å roughly along [1 −2 0] and next to nothing across it. The spins keep mostly to one axis, roughly along [1 0 0]. Their component along it makes up 98% of their squared length, with each direction of k weighted by its splitting squared. The points that are equivalent to it, or nearly, have other axes, and over them all the share is 50%. Rashba's pattern makes up 44% of the spins' squared length, with the same weights.", "Spins at the conduction edge: the band's two branches lie within 1 meV of each other. The edge is a valley away from the k-points at which time reversal makes them meet, so it has no linear coefficient.", "The remaining notes are on the crystal's structure and ground state.", "At its size, the gap in r²SCAN+rVV10 is typically 20 to 40% too narrow, by our tests, and can be under half the real one."]}, "run_times": {"this_property": ["r²SCAN single point, 2 runs (14 atoms): 9 s (3×3×3 k-mesh) and 36 s (108 k-points) on 4 vCPUs (AMD EPYC).", "r²SCAN single point with band energies (14 atoms, 3×3×3 k-mesh, bands at 46 k-points): 28 s on 16 vCPUs (Intel Xeon).", "r²SCAN single point with band energies, 2 runs (14 atoms, 3×3×3 k-mesh): 23 s (bands at 15 k-points) and 26 s (bands at 11 k-points) on 4 vCPUs (AMD EPYC).", "r²SCAN+SOC single point with band energies (14 atoms, 3×3×3 k-mesh, with a search for the band edges over many further k-points): 97 s on 16 vCPUs (AMD EPYC).", "Together these used 40 vCPU-minutes."]}}